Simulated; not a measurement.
{"material": "amorphous SiO₂/largely crystalline HfO₂ with an oxide layer of 75% Po and 25% Lu", "family": "dipole layers between amorphous silica and largely crystalline hafnia", "design": {"dopant": "Lu", "codopant": "Po", "share": 75}, "added_cations_1e14_per_cm2": {"Lu": 1.81, "Po": 5.44}, "method": "Learned potentials made this structure. NEP89 quenched the two films, and PET-MAD relaxed them, and then, with every mass set to 25 u, melted the middle of the stack at 5000 K, held it at 3200 K for 4.5 ps, cooled it to 1400 K in 9 ps and then to 100 K, and relaxed it. r²SCAN at 500 eV (PAW, Γ point, dipole correction) then relaxed it for up to 12 steps, towards 0.12 eV/Å. Atoms tagged 0 stayed where the potentials put them, and those tagged 2 moved as one body. The undoped stacks' and crystalline oxides' values were calculated beforehand in the DFT code, with the same PAW files. A threshold shift is the vacuum step of a blank, which is the same stack with a layer of HfO₂, less this stack's.", "check_against_measurements": "This method missed its check: for six elements, differences between mean shifts were 0.32 V off, where 0.25 was allowed and predicting no change gives 0.44. That supports a large change's direction, and not its size. The other quantities are unchecked. No measured shift was compared for Lu. No measured shift was compared for Po.", "limits": "There is no silicon channel, gate metal or fixed charge, and the layer was put at the interface by hand. The potentials have no explicit long-range electrostatics. PET-MAD's energies favour large dipoles more than r²SCAN's do, so it probably exaggerates differences between layers. The slab's free faces can set its gap. The melt's height is fixed by an assumed volume for each oxide, which the added thickness mostly repeats.", "note": "This is one small glass. Its step scatters from glass to glass by 0.6 to 1.2 V, depending on the layer, so only the mean of many is a prediction. A state's shares are as the DFT code divides it among the atoms, and another division would give other shares.", "zero_of_the_shifts": "The blank only adds HfO₂ to HfO₂, which should shift nothing, yet its vacuum step lies 0.26 ± 0.05 V from that of the stack with no layer, for an unknown cause. So the zero of these shifts is unsure by about that much, and those from the blank were mostly more negative than the measured ones.", "threshold_shift_of_all_cells_V": {"mean": -0.796, "standard_error": 0.071, "cells": 125, "mean_from_the_stack_with_no_layer": -0.527}, "r2SCAN": {"vacuum_step_hafnia_less_silica_eV": -1.48, "slab_gap_eV": 2.524, "highest_filled_state_shares": {"O": 0.93, "Si": 0.01, "Hf": 0.0, "Po": 0.06, "Lu": 0.0}, "lowest_empty_state_shares": {"O": 0.47, "Si": 0.01, "Hf": 0.04, "Po": 0.48, "Lu": 0.0}, "threshold_shift_V": -0.444, "largest_force_left_eV_per_angstrom": 0.678, "dopants": {"Lu": {"effective_coordination_number": 4.8, "oxygen_bond_angstrom": 2.169, "share_of_its_oxygens_on_Si": 0.5, "share_of_its_oxygens_on_Hf": 0.3}, "Po": {"effective_coordination_number": 3.49, "oxygen_bond_angstrom": 2.056, "share_of_its_oxygens_on_Si": 0.41, "share_of_its_oxygens_on_Hf": 0.41}}, "Si_O_Si_bridges": 39, "oxygens_on_one_Si": 18, "O_O_bonds": 0}, "structure_from_the_learned_potentials": {"cell_angstrom": [10.5, 10.5, 30.0], "elements": "O O O O O Si O Si O O O O Si O Si O Si O Si O O O O Si O Si Si Si O Si O O O Si O Si Si O Si Si O O Si O O Si O Si O O O O O O O Si Si O O O O Si O O O O O O Si O O Si O O O O Hf O Hf Hf Hf Hf O O O O O O O Hf O O O O O O Hf O Hf Hf O O O O O O Hf O O O O Hf O Hf O O O Hf O Hf O O O O Hf O O O O O Hf Hf Hf O O Hf Hf O O Hf O Hf Hf Hf Po O Po Po O O O O Lu Lu Po O O O O O O Po O O Po O O", "tags": "11101000101010011001111111101001000111111101001000110011101000000100001011211122222121222121112122121111212211212121222222112212221211111211211211111111111111111111111", "positions_angstrom": [[4.032, 2.015, 10.308], [2.505, 7.586, 10.051], [6.601, 5.047, 11.551], [7.817, 4.798, 8.261], [8.607, 5.415, 13.308], [1.522, 1.25, 6.51], [5.402, 3.393, 8.004], [4.64, 0.647, 6.641], [7.986, 0.441, 14.748], [2.52, 8.545, 5.69], [4.332, 4.679, 10.032], [1.077, 5.396, 6.991], [4.374, 0.557, 9.704], [9.558, 6.74, 8.222], [8.636, 4.002, 7.105], [9.651, 0.91, 9.647], [4.802, 10.178, 12.46], [3.071, 0.876, 6.396], [10.462, 2.067, 8.863], [3.962, 1.068, 12.78], [1.949, 7.312, 12.907], [0.734, 9.542, 11.169], [4.94, 2.033, 16.373], [9.622, 4.254, 13.83], [8.67, 3.013, 14.311], [3.598, 7.3, 13.028], [9.13, 1.563, 14.866], [1.106, 8.886, 6.407], [7.666, 7.485, 12.122], [4.436, 5.568, 6.009], [0.708, 10.421, 5.947], [0.559, 3.051, 10.0], [4.964, 9.688, 6.008], [10.241, 6.297, 6.803], [1.336, 2.779, 5.904], [7.68, 6.285, 17.651], [5.002, 4.974, 11.469], [7.743, 8.758, 7.168], [3.681, 2.394, 11.845], [9.752, 10.132, 10.697], [4.353, 6.348, 11.981], [7.317, 6.822, 9.448], [2.011, 4.146, 6.537], [9.172, 8.872, 9.837], [1.316, 8.785, 8.034], [4.153, 4.334, 8.489], [2.15, 2.766, 12.04], [5.995, 3.208, 6.48], [0.04, 7.7, 6.025], [4.352, 5.691, 7.63], [9.067, 5.524, 10.718], [3.88, 8.874, 12.669], [7.597, 3.036, 6.374], [9.241, 5.176, 6.135], [3.026, 10.191, 9.601], [0.99, 3.73, 11.385], [7.92, 5.934, 11.938], [9.753, 3.099, 7.846], [4.438, 8.69, 16.438], [5.626, 4.54, 5.615], [3.855, 8.33, 7.929], [4.02, 8.399, 6.299], [4.667, 7.1, 5.563], [5.421, 1.825, 5.876], [1.115, 1.322, 8.055], [5.283, 10.332, 10.888], [2.792, 3.655, 7.89], [5.012, 0.698, 8.225], [2.661, 8.774, 8.951], [3.067, 4.83, 5.495], [4.575, 3.65, 12.373], [8.626, 5.834, 9.191], [5.553, 8.441, 20.473], [3.555, 10.215, 18.516], [2.197, 2.189, 24.504], [5.567, 0.696, 20.911], [4.051, 9.655, 20.418], [1.779, 9.954, 15.769], [7.446, 8.586, 24.077], [2.195, 6.0, 22.982], [0.446, 8.588, 24.079], [0.447, 3.336, 24.079], [7.447, 7.113, 22.689], [9.068, 0.787, 20.94], [0.446, 9.838, 22.495], [10.168, 8.662, 14.13], [0.447, 1.865, 22.689], [5.697, 7.442, 24.503], [0.447, 4.588, 22.496], [4.426, 6.63, 16.415], [9.194, 9.88, 24.45], [0.943, 9.073, 18.727], [2.173, 3.458, 19.98], [9.35, 5.817, 20.923], [9.195, 2.189, 24.503], [0.554, 6.194, 18.936], [3.947, 8.586, 24.08], [7.445, 1.864, 22.689], [7.514, 4.98, 20.309], [5.696, 6.0, 22.981], [6.305, 6.675, 16.953], [8.886, 3.369, 20.102], [2.001, 5.791, 20.92], [2.393, 3.336, 16.798], [2.196, 7.44, 24.505], [7.641, 6.889, 19.217], [5.695, 0.751, 22.978], [9.196, 7.44, 24.504], [0.103, 4.008, 18.108], [7.211, 2.054, 18.21], [3.944, 4.586, 22.498], [0.262, 10.381, 20.228], [7.446, 9.837, 22.493], [0.839, 7.498, 20.332], [3.944, 9.836, 22.496], [3.998, 6.79, 14.485], [2.194, 9.881, 24.453], [2.195, 0.751, 22.98], [0.446, 7.114, 22.69], [9.196, 0.752, 22.978], [5.696, 2.19, 24.504], [5.695, 4.632, 24.455], [8.909, 10.427, 12.009], [6.157, 3.397, 20.168], [7.446, 3.336, 24.079], [3.946, 1.864, 22.69], [2.461, 6.984, 16.993], [3.946, 7.113, 22.693], [7.444, 4.587, 22.496], [2.193, 4.631, 24.456], [5.692, 3.443, 17.813], [9.196, 6.001, 22.98], [7.248, 1.465, 20.182], [2.148, 0.677, 20.693], [9.641, 8.62, 20.579], [7.52, 8.608, 20.399], [4.221, 4.346, 20.315], [9.196, 4.63, 24.452], [7.453, 10.137, 19.277], [9.243, 2.614, 18.098], [5.696, 9.882, 24.452], [0.381, 4.552, 20.129], [2.456, 9.0, 17.301], [3.946, 3.336, 24.08], [1.097, 9.956, 13.789], [4.554, 5.058, 18.513], [0.862, 7.193, 11.173], [2.424, 1.885, 18.638], [7.205, 8.452, 15.318], [4.925, 4.558, 15.997], [9.051, 6.47, 16.898], [5.678, 5.713, 20.932], [0.471, 5.703, 16.788], [8.191, 9.038, 13.412], [7.266, 8.801, 9.003], [0.148, 4.761, 14.942], [1.584, 5.208, 11.101], [0.056, 1.354, 18.903], [5.981, 10.045, 13.541], [4.321, 2.514, 19.071], [0.04, 1.154, 14.125], [6.171, 10.011, 15.728], [9.478, 1.763, 16.408], [7.477, 4.649, 18.098], [3.662, 3.143, 15.283], [10.351, 3.706, 12.49], [2.484, 8.469, 20.688]]}, "structure_after_r2SCAN": {"cell_angstrom": [10.5, 10.5, 30.0], "elements": "O O O O O Si O Si O O O O Si O Si O Si O Si O O O O Si O Si Si Si O Si O O O Si O Si Si O Si Si O O Si O O Si O Si O O O O O O O Si Si O O O O Si O O O O O O Si O O Si O O O O Hf O Hf Hf Hf Hf O O O O O O O Hf O O O O O O Hf O Hf Hf O O O O O O Hf O O O O Hf O Hf O O O Hf O Hf O O O O Hf O O O O O Hf Hf Hf O O Hf Hf O O Hf O Hf Hf Hf Po O Po Po O O O O Lu Lu Po O O O O O O Po O O Po O O", "tags": "11101000101010011001111111101001000111111101001000110011101000000100001011211122222121222121112122121111212211212121222222112212221211111211211211111111111111111111111", "positions_angstrom": [[3.948, 2.041, 10.241], [2.423, 7.673, 10.116], [6.581, 5.081, 11.383], [7.817, 4.798, 8.261], [8.404, 5.298, 13.285], [1.522, 1.25, 6.51], [5.402, 3.393, 8.004], [4.64, 0.647, 6.641], [8.173, 0.275, 14.929], [2.52, 8.545, 5.69], [4.225, 4.724, 10.034], [1.077, 5.396, 6.991], [4.364, 0.575, 9.701], [9.558, 6.74, 8.222], [8.636, 4.002, 7.105], [9.591, 0.961, 9.631], [4.82, 10.303, 12.507], [3.071, 0.876, 6.396], [10.462, 2.067, 8.863], [3.77, 1.07, 12.693], [2.067, 7.424, 12.931], [0.678, 9.916, 11.408], [5.385, 2.366, 16.302], [9.46, 4.211, 13.862], [8.565, 2.885, 14.24], [3.7, 7.316, 13.15], [9.21, 1.501, 14.816], [1.106, 8.886, 6.407], [7.755, 7.476, 12.073], [4.436, 5.568, 6.009], [0.708, 10.421, 5.947], [0.53, 3.065, 10.025], [4.964, 9.688, 6.008], [10.241, 6.297, 6.803], [1.336, 2.779, 5.904], [7.726, 6.883, 17.652], [4.991, 4.965, 11.434], [7.778, 8.979, 7.308], [3.626, 2.429, 11.781], [9.708, 10.241, 10.73], [4.356, 6.28, 12.104], [7.359, 6.873, 9.438], [2.011, 4.146, 6.537], [9.461, 8.857, 9.865], [1.316, 8.785, 8.034], [4.153, 4.334, 8.489], [2.17, 2.988, 12.02], [5.995, 3.208, 6.48], [0.04, 7.7, 6.025], [4.352, 5.691, 7.63], [9.079, 5.507, 10.713], [4.138, 8.869, 12.797], [7.597, 3.036, 6.374], [9.241, 5.176, 6.135], [3.032, 10.183, 9.614], [0.908, 3.811, 11.394], [7.895, 5.912, 11.884], [9.753, 3.099, 7.846], [4.343, 8.974, 16.348], [5.626, 4.54, 5.615], [3.855, 8.33, 7.929], [4.02, 8.399, 6.299], [4.667, 7.1, 5.563], [5.421, 1.825, 5.876], [1.115, 1.322, 8.055], [5.276, 10.416, 10.924], [2.792, 3.655, 7.89], [5.012, 0.698, 8.225], [2.661, 8.774, 8.951], [3.067, 4.83, 5.495], [4.668, 3.582, 12.287], [8.626, 5.834, 9.191], [5.65, 8.961, 20.307], [3.494, 10.704, 18.386], [2.383, 2.67, 24.4], [5.768, 1.169, 20.797], [4.111, 10.134, 20.323], [1.57, 10.081, 15.699], [7.633, 9.068, 23.973], [2.382, 6.481, 22.877], [0.633, 9.069, 23.975], [0.633, 3.817, 23.975], [7.633, 7.594, 22.585], [9.321, 1.261, 20.824], [0.632, 10.319, 22.39], [10.268, 8.627, 13.724], [0.634, 2.346, 22.585], [5.884, 7.923, 24.399], [0.633, 5.069, 22.392], [4.488, 6.858, 16.61], [9.381, 10.362, 24.346], [0.946, 9.33, 18.653], [2.362, 3.88, 19.934], [9.572, 6.263, 20.841], [9.382, 2.67, 24.398], [0.568, 6.468, 18.828], [4.134, 9.067, 23.976], [7.632, 2.345, 22.584], [7.72, 5.458, 20.219], [5.882, 6.481, 22.877], [6.327, 7.468, 17.154], [9.152, 3.841, 19.892], [2.187, 6.263, 20.788], [2.8, 3.621, 16.528], [2.382, 7.921, 24.401], [7.86, 7.394, 19.241], [5.882, 1.232, 22.874], [9.383, 7.921, 24.4], [0.445, 4.215, 17.947], [7.546, 2.537, 18.112], [4.131, 5.067, 22.394], [0.511, 10.702, 20.213], [7.632, 10.318, 22.389], [0.873, 7.829, 20.212], [4.131, 10.317, 22.392], [3.967, 6.744, 14.622], [2.38, 10.362, 24.349], [2.382, 1.232, 22.875], [0.633, 7.596, 22.586], [9.383, 1.233, 22.874], [5.882, 2.672, 24.4], [5.882, 5.113, 24.351], [8.509, 10.411, 11.77], [6.372, 3.861, 20.039], [7.632, 3.817, 23.975], [4.133, 2.345, 22.586], [2.462, 7.293, 16.995], [4.132, 7.594, 22.589], [7.63, 5.068, 22.392], [2.38, 5.112, 24.352], [5.986, 3.809, 17.78], [9.383, 6.482, 22.876], [7.476, 1.926, 20.104], [2.366, 1.169, 20.624], [9.753, 9.044, 20.6], [7.635, 9.117, 20.339], [4.355, 4.857, 20.194], [9.382, 5.111, 24.348], [7.669, 10.627, 19.183], [9.612, 2.789, 17.93], [5.883, 10.363, 24.348], [0.546, 4.88, 20.045], [2.421, 9.312, 17.216], [4.133, 3.817, 23.976], [1.156, 10.025, 13.602], [4.57, 5.59, 18.383], [0.842, 7.29, 11.295], [2.62, 2.351, 18.517], [6.834, 8.416, 14.887], [5.37, 4.953, 16.047], [9.056, 7.047, 16.812], [5.866, 6.176, 20.808], [0.428, 6.06, 16.696], [8.2, 9.075, 13.356], [7.442, 8.849, 9.154], [-0.162, 4.797, 15.062], [1.391, 5.334, 11.077], [0.396, 1.593, 18.774], [5.913, 10.525, 13.644], [4.509, 3.007, 18.957], [-0.077, 1.089, 13.793], [6.179, 10.011, 15.69], [9.823, 1.902, 16.243], [7.488, 5.269, 18.068], [4.226, 3.557, 15.165], [10.328, 3.762, 12.558], [2.45, 9.026, 20.608]]}, "run_times": ["melt and quench of 2 cells with the learned potential PET-MAD, 64 runs (167 atoms): 2,198 to 5,566 s each on 4 vCPUs (AMD EPYC, Intel Xeon).", "r²SCAN relaxation, 126 runs (167 atoms): 464 to 2,508 s each on 16 vCPUs (AMD EPYC, Intel Xeon).", "HSE06 single point, 4 runs (167 atoms): 649 to 1,400 s each on 16 vCPUs (AMD EPYC, Intel Xeon)."]}